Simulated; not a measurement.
{"formula": "Ba3Sn2P4", "space_group": "P2_1/c", "property": "Mössbauer parameters", "of": {"nucleus": "119Sn"}, "method": {"name": "r²SCAN+rVV10", "program": "dft", "known_error": "In our tests its isomer shifts missed 27 measured ones by 0.12 mm/s on average, and its splittings were typically a quarter off, and too large for tin(II)."}, "notes": ["The parameters are for atoms at rest. Velocities are for the γ ray of 23.87 keV. The splitting has the sign of eQVzz, for the excited level's tabulated quadrupole moment Q of −132 mb (Stone, IAEA, INDC(NDS)-0833, 2021). A site's number counts its element's sites in the structure's order.", "The isomer shift is against CaSnO₃ or SnO₂, from the density at the nucleus by a straight line that is fitted to the measured shifts of 27 sites. How well it ranks similar crystals hasn't been tested.", "Spin–orbit coupling is left out, which can move the gradients at and beside Sn. In our tests it moved some heavy elements' by next to nothing, and Bi's in Bi₂Se₃ by over half."], "caution": "The crystal's structure or ground state is in some doubt; see the notes after the results.", "values": {"sites": {"Sn1": {"isomer_shift_mm_per_s": 1.81, "quadrupole_splitting_mm_per_s": 0.61, "Vzz_1e21_V_per_m2": -7.04, "asymmetry": 0.48, "Vzz_axis": "towards a neighbouring Sn"}, "Sn2": {"isomer_shift_mm_per_s": 1.66, "quadrupole_splitting_mm_per_s": -0.68, "Vzz_1e21_V_per_m2": 7.75, "asymmetry": 0.6, "Vzz_axis": "towards a neighbouring P"}}, "mean_isomer_shift_mm_per_s": 1.74}, "structure": {"cell": {"a": 7.906, "b": 19.331, "c": 7.878, "beta": 112.82}, "sites": [["Ba", "4e", 0.1813, 0.1955, 0.0515], ["Ba", "4e", 0.233, 0.0614, 0.5481], ["Ba", "4e", 0.2968, 0.688, 0.9302], ["Sn", "4e", 0.2276, 0.5055, 0.5542], ["Sn", "4e", 0.3542, 0.6203, 0.413], ["P", "4e", 0.0268, 0.5571, 0.7099], ["P", "4e", 0.0694, 0.6793, 0.1989], ["P", "4e", 0.4421, 0.1897, 0.8166], ["P", "4e", 0.4688, 0.072, 0.2811]], "relaxed_in": "r²SCAN+rVV10", "starting_structure": "a measured one from the Crystallography Open Database"}, "ground_state": {"method": "r²SCAN+rVV10", "program": "dft", "energy_above_hull_meV_per_atom": 0, "magnetic_order": "none"}, "notes_on_the_results": {"notes": ["By Löwdin's projections, Sn1's valence shell holds 1.30 s and 2.30 p electrons, of which the p orbital along the axis of Vzz holds 0.86 electrons, and the two across it 0.72 each on average; Sn2's valence shell holds 1.24 s and 2.35 p electrons, of which the p orbital along the axis of Vzz holds 0.74 electrons, and the two across it 0.80 each on average. These counts move charge from anions to cations, so they compare only between sites with like neighbours, and to about 0.03 electron. In our tests an imbalance of under 0.2 electron followed the gradient poorly. In a few test crystals an s electron was worth about +3.6 mm/s of shift, and a p electron −0.4.", "The remaining notes are on the crystal's structure and ground state.", "At its size, the gap in r²SCAN+rVV10 is typically 20 to 40% too narrow, by our tests, and can be under half the real one."]}, "run_times": {"this_property": ["r²SCAN+rVV10 single point with electric field gradients (36 atoms, 48 k-points): 33 s on 16 vCPUs (AMD EPYC).", "r²SCAN+rVV10 single point (36 atoms, 48 k-points): 52 s on 16 vCPUs (AMD EPYC).", "Together these used 23 vCPU-minutes."]}}